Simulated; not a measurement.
{"material": "amorphous Si₃₈B₃₇H₂₅ at 2.259 g/cm³", "nominal_atomic_percent": {"B": 37.0, "H": 25.0, "Si": 38.0}, "how_its_cells_were_made": "Learned potentials (NEPs) cooled 6 melts of about 120 atoms (starting temperature 2100 to 2300 K) at 4.7 to 19 K/ps, at the stated density. Of several coolings of each, the amorphous one of lowest energy was annealed by the learned potential PET-MAD. The amorphous ones were 6 from NEP89. VASP, in r²SCAN+rVV10 without spin, then relaxed each glass's atoms at 0 K. Springs hindered gas molecules from forming while it was hot. The density is an input. So fast a quench leaves far more dangling bonds than a real film has, and the composition may really crystallise or unmix.", "cell": "Number 6 of 6. One cell's values scatter about the glass's.", "atoms_in_the_cell": {"B": 44, "H": 30, "Si": 45}, "structure": {"method": "A learned potential's quench, last relaxed in r²SCAN+rVV10 by our DFT code.", "cubic_cell_side_angstrom": 10.916, "positions_angstrom": {"B": [[10.14, 9.15, 1.7], [5.53, 10.1, 6.62], [10.75, 10.91, 6.41], [3.38, 8.82, 5.47], [9.36, 10.29, 8.86], [9.99, 7.95, 4.83], [5.27, 10.88, 5.08], [0.05, 0.23, 9.21], [7.6, 7.44, 2.19], [9.87, 5.2, 5.83], [9.73, 8.02, 0.4], [8.36, 0.56, 7.89], [6.59, 9.71, 5.31], [10.11, 5.15, 4.09], [9.34, 7.68, 2.21], [9.3, 10.2, 7.12], [9.02, 6.38, 4.76], [2.76, 2.87, 10.22], [0.65, 7.6, 4.17], [0.75, 5.91, 3.7], [1.46, 6.41, 5.22], [4.34, 8.85, 6.91], [5.56, 9.6, 3.9], [3.5, 0.91, 1.64], [10.89, 1.9, 8.54], [2.92, 2.48, 1.02], [9.29, 2.12, 7.7], [4.66, 7.62, 5.71], [0.41, 6.0, 6.56], [6.04, 8.13, 4.74], [9.23, 0.92, 6.41], [10.76, 1.75, 6.8], [0.54, 4.9, 5.19], [10.15, 6.84, 3.47], [8.68, 6.59, 0.99], [0.48, 7.67, 5.92], [2.99, 1.25, 10.86], [3.92, 10.03, 4.35], [0.82, 0.6, 7.72], [10.84, 10.01, 7.95], [3.27, 10.72, 10.02], [4.39, 8.33, 4.14], [3.91, 10.36, 6.07], [6.03, 8.45, 6.44]], "H": [[8.73, 3.15, 7.68], [9.77, 0.39, 4.15], [0.45, 8.98, 8.17], [8.73, 9.26, 6.67], [6.94, 1.68, 4.08], [8.0, 6.31, 0.01], [4.42, 0.21, 1.36], [8.99, 5.57, 1.56], [8.55, 1.15, 5.47], [0.96, 8.51, 6.56], [7.71, 10.05, 5.24], [6.81, 7.95, 7.2], [4.04, 2.28, 6.09], [5.92, 9.82, 2.79], [6.28, 0.85, 2.13], [3.89, 8.63, 8.0], [1.99, 0.68, 7.68], [5.76, 10.19, 7.84], [2.26, 8.63, 5.51], [9.48, 9.0, 4.63], [3.35, 9.71, 10.7], [9.31, 4.33, 6.39], [0.35, 10.49, 5.43], [3.2, 0.25, 6.55], [4.5, 6.46, 5.91], [5.43, 1.11, 4.89], [8.19, 10.2, 3.37], [3.16, 8.45, 1.55], [2.63, 6.4, 5.37], [3.01, 10.53, 8.87]], "Si": [[3.9, 7.47, 2.41], [10.48, 0.22, 1.4], [2.97, 4.64, 0.43], [2.59, 10.87, 3.14], [6.38, 0.7, 8.1], [1.02, 3.03, 5.8], [1.7, 1.94, 3.93], [5.34, 10.75, 10.05], [6.04, 4.78, 4.11], [3.18, 3.82, 6.09], [1.96, 6.59, 10.31], [4.2, 3.42, 9.01], [4.52, 2.52, 2.35], [1.25, 5.47, 8.31], [6.12, 8.54, 10.04], [6.3, 3.79, 1.4], [5.15, 5.42, 0.17], [0.97, 3.37, 9.4], [1.39, 3.32, 2.0], [6.55, 4.09, 6.33], [5.92, 7.41, 1.18], [5.34, 6.56, 8.93], [8.06, 9.42, 2.13], [8.59, 3.56, 1.3], [9.36, 3.46, 3.42], [6.35, 3.59, 9.94], [7.22, 6.73, 4.0], [10.46, 1.42, 3.36], [10.42, 6.23, 10.44], [1.01, 9.05, 2.8], [7.47, 2.97, 4.54], [5.16, 2.46, 7.2], [2.44, 5.54, 2.64], [7.13, 5.17, 8.34], [0.91, 8.44, 0.46], [3.58, 5.36, 7.89], [8.61, 1.4, 0.69], [6.78, 0.1, 0.96], [9.59, 7.05, 6.6], [1.22, 10.64, 10.69], [3.85, 4.16, 3.87], [8.52, 8.74, 9.84], [10.66, 4.06, 0.35], [8.84, 6.71, 8.72], [9.26, 1.28, 9.52]]}}, "density": {"method": "It's an input.", "g_per_cm3": 2.26}, "pressure": {"method": "The static pressure at that density, in r²SCAN+rVV10 by our DFT code.", "known_error": "It was within 1.5 GPa of VASP's in 19 films. It depends on the quench, and isn't a prediction of a deposited film's stress.", "gpa": 6.4}, "thermal_conductivity": {"method": "Calculated by the harmonic theory of Allen and Feldman, in r²SCAN+rVV10 without spin, by our plane-wave PAW DFT code. That relaxed the cell's atoms again at its volume, to 0.003 eV/Å, and found its force constants by perturbation theory, at 500 eV and the k-point (¼, ¼, ¼). They were interpolated to 4×4×4 wavevectors. The long-ranged forces of the Born charges are left out in this cell, where the filled and empty levels at that k-point, which may be a defect's, lie within 0.5 eV, and the levels there are smeared by 0.05 eV. A mode's diffusivity sums its couplings to the others by the heat flux, and we gave that sum's delta function a Gaussian's standard deviation of 1.6 meV, which is four spacings of the lower half of the modes. The modes have Bose–Einstein statistics, and the structure is frozen at every temperature. Anharmonicity, the long free paths of sound waves, any electrons' heat and a film's interfaces are left out.", "known_error": "It failed its check, and can read far too low. For 17 films of silicon nitride, silicon and carbon at room temperature, it gave a median 0.7 of the measured value, and 0.4 to 1.0 for eight in ten. It told them apart no better than one constant does. Hydrogenated silicon came out at a third of the measured value, and a bulk diamond-like carbon at under a tenth. Three carbon films read 0.8 to 1.5 at room temperature, and 0.4 to 0.9 at 100 K.", "cautions": ["Some of these results are doubtful; see the notes after them."], "at_300_k_w_per_m_k": 0.631, "along_x_y_and_z_at_300_k_w_per_m_k": [0.653, 0.551, 0.689], "by_temperature_w_per_m_k": {"100 K": 0.363, "150 K": 0.477, "200 K": 0.549, "250 K": 0.597, "300 K": 0.631, "400 K": 0.674, "500 K": 0.698, "600 K": 0.714}, "notes_on_the_results": {"cautions": ["In this cell, some interpolated modes away from Γ are imaginary, and are left out.", "In this cell, halving or doubling the Gaussian changes the value at 100 K by 14%."]}}, "run_times": ["r²SCAN+rVV10 relaxation, perturbation theory and Allen–Feldman sums in our DFT code (119 atoms): 551 s on 16 vCPUs (AMD EPYC)."]}